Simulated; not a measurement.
{"formula": "BaCuTaSe4", "space_group": "P2_1/m", "property": "orbital make-up of the electronic states", "method": {"name": "r²SCAN+rVV10, with Löwdin's projections of the states", "program": "our DFT code", "known_error": "In our tests on 61 crystals, our DFT code and VASP agreed within 0.05 eV on a centre and 1 point on a share nine times in ten, but another choice of orbitals often changes a share by 10 to 60% of itself, and typically moves a centre by 0.1 eV, or by 0.3 for an early metal's d and 0.7 for a metal's p."}, "notes": ["Our DFT code projects the states on free atoms' orbitals, made orthogonal by Löwdin's method, and our own script averages over energy, so counts and shares are approximate.", "A shell's centre is the mean energy of the middle 80% of its filled states, over all its element's atoms, and its marks are the means around their 10% and 90% points. Its count includes its share of the bonds, so a formally empty shell has one too.", "Energies are from the valence-band top, and states are counted down to −12 eV, or −17 for Ba 5p, Ta 5d and Se 4p. A shell may have gaps between its marks, so its centre is a mean and needn't be a level. Weight in a distant band can pull a mark far out, and the centre too.", "The shares of the highest filled and the lowest empty state are means over any states that are degenerate with them. Those within 0.3 eV can differ, since a flatter band nearby can outweigh that state.", "The rest of the states lies in shells that aren't named, such as most elements' outer s, or in no orbital, as between the atoms. Most metals' empty p shells aren't projected on, so their neighbours' counts and shares take in part of that weight.", "The empty d shell of Ba is projected on for the shares, and not for the counts.", "The d shell of Ba is wide enough to take in part of the neighbours' states, so its weight in the filled states can be too high.", "These states are calculated without spin–orbit coupling, which would split Ba 5p, Se 4p and Ta 5d.", "The remaining notes are on the crystal's structure and ground state.", "r²SCAN+rVV10 puts Cu's and Ag's filled d levels too high, so such a compound's gap is typically 0.6 to 1.1 eV too narrow, and can close."], "values": {"filled_shells": {"Ba 5p": {"electrons_per_atom": 6.0, "centre_eV": -14.05, "lower_mark_eV": -14.3, "upper_mark_eV": -13.2}, "Cu 3d": {"electrons_per_atom": 9.7, "centre_eV": -2.58, "lower_mark_eV": -4.0, "upper_mark_eV": -1.2}, "Ta 5d": {"electrons_per_atom": 3.9, "centre_eV": null, "lower_mark_eV": null, "upper_mark_eV": -1.6}, "Se 4p": {"electrons_per_atom": 4.7, "centre_eV": -2.97, "lower_mark_eV": -4.7, "upper_mark_eV": -0.9}}, "shares_within_0.3_eV_of_the_valence_band_top_percent": {"Se 4p": 80, "Cu 3d": 11, "Ta 5d": 5, "Ba 5d": 2, "the rest": 1}, "shares_within_0.3_eV_of_the_conduction_band_bottom_percent": {"Ta 5d": 47, "Se 4p": 20, "Ba 5d": 20, "Cu 3d": 3, "the rest": 10}, "shares_of_the_highest_filled_state_percent": {"Se 4p": 84, "Cu 3d": 10, "Ta 5d": 3, "Ba 5d": 1, "the rest": 1}, "shares_of_the_lowest_empty_state_percent": {"Ta 5d": 40, "Ba 5d": 34, "Se 4p": 17, "the rest": 9}}, "structure": {"cell": {"a": 5.617, "b": 7.402, "c": 9.653, "beta": 106.68}, "sites": [["Ba", "2e", 0.1692, 0.25, 0.3516], ["Cu", "2e", 0.1388, 0.25, 0.7855], ["Ta", "2e", 0.6388, 0.25, 0.7871], ["Se", "2e", 0.7805, 0.25, 0.5696], ["Se", "2e", 0.9886, 0.25, 0.9936], ["Se", "4f", 0.3945, 0.5147, 0.7861]], "relaxed_in": "r²SCAN+rVV10", "starting_structure": "a calculated one from the Alexandria database"}, "ground_state": {"method": "r²SCAN+rVV10", "program": "our DFT code", "energy_above_hull_meV_per_atom": 77, "magnetic_order": "none"}, "notes_on_the_results": {"notes": ["Part of Ta 5d lies far down, among the s bands, which pull its lower mark down to −8.6 eV, and can pull its centre too, which comes out at −3.31 eV, so neither is given as a value.", "The highest energy at which Ba 5p holds most of the states is −13.95 eV, with no empty range between that and the next filled states."]}, "run_times": {"this_property": ["Our DFT code, r²SCAN+rVV10 single point with density of states, 2 runs (14 atoms, 60 k-points, 528-point k-mesh for the density of states): 50 to 82 s each on 16 vCPUs.", "Of these, the runs added for the analysis of the shells (methods run: r²SCAN+rVV10) used 22 vCPU-minutes.", "Of these, the runs added for the analysis of the band edges (methods run: r²SCAN+rVV10) used 13 vCPU-minutes.", "A calculation may also rest on runs that weren't added for it."]}}